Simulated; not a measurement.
{"formula": "Ag2AsHSe4", "space_group": "P1", "property": "relaxed structure and formation energy", "method": {"name": "r²SCAN", "program": "dft", "known_error": "On compounds other than oxides and halides in our tests, it missed measured formation enthalpies by 0.06 eV per atom and volumes by 1.6% on average. Its competing phases and elements may have used any of our builds. Put on one zero, their energies agreed within 0.13 meV per atom in nine of ten, but about one magnetic run in fifty ended in another state."}, "notes": ["A learned potential took the relaxation's first steps, and DFT finished it. No distortion of lower symmetry was looked for, except any that an order of spins or orbitals brings, so the crystal may be unstable against one.", "The hull is built from a list of measured and predicted phases of these elements, in the same method. Most of those were relaxed by a learned potential and then loosely by DFT, which in a few left the potential's cell as it was.", "In our tests the cohesive energies of 22 transition metals missed by 0.4 eV per atom on average, and a compound carries its elements' errors in proportion.", "A label such as Ag1 counts that element's sites, in the structure's order.", "Our list of phases has no other structure of this formula, so none was compared.", "r²SCAN puts Cu's and Ag's filled d levels too high, so such a compound's gap is typically 0.6 to 1.1 eV too narrow, and can close."], "structure": {"cell": {"a": 5.835, "b": 5.991, "c": 6.68, "alpha": 114.75, "beta": 112.78, "gamma": 93.61}, "sites": [["Ag", "1a", 0, 0, 0], ["Ag", "1a", 0.1838, 0.8806, 0.58], ["As", "1a", 0.7534, 0.282, 0.5448], ["H", "1a", 0.5127, 0.4289, 0.1678], ["Se", "1a", 0.1454, 0.6012, 0.7913], ["Se", "1a", 0.399, 0.4199, 0.3287], ["Se", "1a", 0.6414, 0.207, 0.8148], ["Se", "1a", 0.7732, 0.9063, 0.2498]], "relaxed_in": "r²SCAN", "before_relaxation": {"source": "a calculated one from the Alexandria database", "space_group": "P1", "cell": {"a": 5.855, "b": 6.051, "c": 6.775, "alpha": 115.12, "beta": 112.72, "gamma": 93.66}, "sites": [["Ag", "1a", 0, 0, 0], ["Ag", "1a", 0.1861, 0.8767, 0.5772], ["As", "1a", 0.7594, 0.2813, 0.5435], ["H", "1a", 0.5166, 0.4267, 0.1655], ["Se", "1a", 0.1566, 0.6071, 0.7945], ["Se", "1a", 0.4015, 0.4186, 0.3271], ["Se", "1a", 0.6453, 0.2078, 0.8144], ["Se", "1a", 0.777, 0.8991, 0.2451]]}}, "values": {"formation_energy_eV_per_atom": -0.063, "energy_above_hull_meV_per_atom": 48, "cohesive_energy_eV_per_atom": 2.69, "band_gap_eV": 0.81, "gap_is_direct": false, "least_direct_gap_eV": 0.87, "density_g_per_cm3": 5.36, "volume_Å3_per_atom": 23.54, "magnetic_order": "none", "dimensions_of_bonding": 3, "is_polar": true, "nearest_neighbours_Å": {"H–Se": 1.48, "As–Se": 2.33, "Ag–Se": 2.6}, "neighbours": {"Ag1": "4 Se (1 at 2.60, 1 at 2.66 and 2 at 2.69 Å) and 1 Ag at 3.21 Å [AgSe₄, with angles of 93 to 132°]", "Ag2": "4 Se (3 at 2.62 to 2.65 and 1 at 3.19 Å) and 1 Ag at 3.21 Å [AgSe₄, with angles of 79 to 124°]", "As": "4 Se (1 at 2.33, 2 at 2.34 and 1 at 2.44 Å) [AsSe₄ tetrahedron, angles 105 to 113°]", "H": "1 Se at 1.48 Å, facing 1 Se at 2.60 Å (Se–H···Se 152°)", "Se1, Se3 and Se4": "1 As at 2.33 to 2.34 Å and 2 Ag at 2.60 to 2.69 Å", "Se2": "1 H at 1.48 Å, 1 As at 2.44 Å and 2 Ag at 2.69 and 3.19 Å"}, "lowest_mixture_of_other_formulas": [{"formula": "AgAsSe2", "space_group": "R-3", "share_of_atoms": 0.417, "formation_energy_eV_per_atom": -0.152, "structure_is_by_analogy": true}, {"formula": "AgSe2", "space_group": "Pnnm", "share_of_atoms": 0.25, "formation_energy_eV_per_atom": -0.088, "structure_is_by_analogy": true}, {"formula": "H2Se", "space_group": "Pbcm", "share_of_atoms": 0.188, "formation_energy_eV_per_atom": -0.017, "structure_is_by_analogy": true}, {"formula": "Ag3AsSe3", "space_group": "Pnma", "share_of_atoms": 0.146, "formation_energy_eV_per_atom": -0.153}], "energy_above_that_mixture_meV_per_atom": 48}, "notes_on_the_results": {"notes": ["Through its 4 Se, each Ag shares corners with 4 Ag (Ag–Se–Ag 75 to 109°) and 4 As. Through its 4 Se, As shares corners with 8 Ag.", "The formation energy is relative to fcc Ag, black As (not its usual form), H₂ molecules and trigonal Se.", "No moments survive from a start with parallel spins.", "The band gap is indirect, from a point near k = (−0.4, 0.41, 0.02) to Γ. The least direct gap lies at the zone-boundary point k = (0.5, −0.5, 0). Here k is in the reciprocal axes of the conventional cell."]}, "run_times": {"relaxation_and_ground_state": ["The learned potential PET-MAD, first guess at the structure, which DFT may not use (8 atoms): 17 s on 4 vCPUs (AMD EPYC).", "r²SCAN single point (8 atoms, 4×4×4 k-mesh, spin-polarised): 38 s on 4 vCPUs (Intel Xeon).", "r²SCAN single point, 2 runs (8 atoms): 22 s (252 k-points) and 24 s (288 k-points) on 16 vCPUs (Intel Xeon).", "r²SCAN relaxation (8 atoms, 120 k-points, 8 steps): 30 s on 16 vCPUs (Intel Xeon).", "r²SCAN single point with band energies (8 atoms, 150 k-points, bands at 374 k-points): 24 s on 16 vCPUs (Intel Xeon).", "r²SCAN single point with band energies, 2 runs (8 atoms, 150 k-points, bands at 30 k-points): 40 to 44 s each on 4 vCPUs (Intel Xeon).", "Together these used 36 vCPU-minutes."]}}